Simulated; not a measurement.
{"material": "Ti2AlN", "structure_type": "211 MAX phase", "space_group": "P6_3/mmc (194)", "method": "Plane-wave PAW DFT, on a perfect, fully ordered crystal. r²SCAN, PBEsol and RPBE each relaxed it at 0 K within its space group, and searched its primitive cell for a lower electronic or magnetic state. Each keeps its own lattice. The main method is r²SCAN, whose lattice and moments any further method takes, with no such search. Spin–orbit coupling is left out unless it's named. Each film or square line is a flawless single crystal at 295 K, with the bulk's bands, and with walls that are assumed to scatter every electron diffusely. Grain boundaries, liners, surface states and confinement are left out, so the narrowest widths only show that model's limit. It's solved in the relaxation-time approximation, in which each state takes the transport time of the nearest patch of the Fermi surface in the bulk's full Boltzmann solution for scattering by phonons. A mean is over 192 evenly spread orientations, as for long grains in series.", "lab_check": "This model passed its lab check on elemental metals' films. With diffuse faces the main method differed from 16 measured rises in resistivity of thin single-crystal films, of 6 elemental metals and nearly all from one laboratory, by 39% on average (12 too low), where our limit for passing is 50%, and gave about half of the one magnet's. It differed from 12 less certain values by a factor of 1.5 on average. An earlier study of this model missed a stricter limit on more films. Lines are unchecked. No compound has a firm check.", "conventional_cell_by_method": {"r²SCAN": {"a_A": 2.9768, "c_A": 13.6203}, "PBEsol": {"a_A": 2.9641, "c_A": 13.5338}, "RPBE": {"a_A": 3.0131, "c_A": 13.7405}}, "primitive_cell_in_r²SCAN": {"vectors_A": [[2.9768, 0.0, 0.0], [-1.4884, 2.578, 0.0], [0.0, 0.0, 13.6203]], "fractional_sites": [["Ti", 0.3333, 0.6667, 0.0856], ["Ti", 0.6667, 0.3333, 0.5856], ["Ti", 0.6667, 0.3333, 0.9144], ["Ti", 0.3333, 0.6667, 0.4144], ["Al", 0.3333, 0.6667, 0.75], ["Al", 0.6667, 0.3333, 0.25], ["N", 0.0, 0.0, 0.0], ["N", 0.0, 0.0, 0.5]]}, "largest_difference_from_a_fuller_solution_on_the_Cartesian_axes_at_5_to_20_nm_percent": {"r²SCAN": 0.7, "PBEsol": 0.7, "RPBE": 0.6}, "widths_nm": [2, 3, 4, 5, 7, 10, 15, 20, 30, 50], "mean_resistivity_uohm_cm": {"r²SCAN": {"bulk": 18.4, "film": [50.8, 40.8, 35.5, 32.2, 28.3, 25.3, 22.9, 21.7, 20.5, 19.6], "line": [88.3, 65.1, 53.4, 46.3, 38.1, 32.0, 27.2, 24.9, 22.6, 20.8]}, "PBEsol": {"bulk": 18.0, "film": [51.0, 40.9, 35.5, 32.2, 28.2, 25.1, 22.6, 21.4, 20.1, 19.2], "line": [89.7, 66.0, 54.0, 46.7, 38.3, 32.0, 27.1, 24.7, 22.3, 20.5]}, "RPBE": {"bulk": 20.6, "film": [54.7, 44.2, 38.6, 35.1, 31.0, 27.8, 25.2, 24.0, 22.8, 21.8], "line": [93.9, 69.6, 57.3, 49.8, 41.2, 34.8, 29.8, 27.3, 24.9, 23.1]}}, "least_and_most_of_the_orientations_tried_in_r²SCAN_uohm_cm": {"film": {"5 nm": [22.2, 40.7], "10 nm": [18.9, 30.8], "20 nm": [17.3, 26.6]}, "line": {"5 nm": [36.4, 53.5], "10 nm": [25.9, 36.7], "20 nm": [20.6, 29.2]}}, "by_top_face_in_r²SCAN_uohm_cm": {"(0001), with the current along [11-20]": {"film": {"5 nm": 22.2, "10 nm": 18.9, "20 nm": 17.3}, "line": {"5 nm": 36.4, "10 nm": 25.9, "20 nm": 20.6}}, "(0001), with the current at right angles to [11-20]": {"film": {"5 nm": 22.2, "10 nm": 18.9, "20 nm": 17.3}, "line": {"5 nm": 36.6, "10 nm": 26.1, "20 nm": 20.7}}, "(10-10), with the current along [-12-10]": {"film": {"5 nm": 28.8, "10 nm": 22.5, "20 nm": 19.0}, "line": {"5 nm": 36.4, "10 nm": 26.0, "20 nm": 20.6}}, "(10-10), with the current at right angles to [-12-10]": {"film": {"5 nm": 32.9, "10 nm": 28.8, "20 nm": 26.4}, "line": {"5 nm": 40.7, "10 nm": 33.1, "20 nm": 28.7}}, "(11-20), with the current along [1-100]": {"film": {"5 nm": 29.6, "10 nm": 22.8, "20 nm": 19.1}, "line": {"5 nm": 36.6, "10 nm": 26.1, "20 nm": 20.7}}, "(11-20), with the current at right angles to [1-100]": {"film": {"5 nm": 33.5, "10 nm": 29.0, "20 nm": 26.5}, "line": {"5 nm": 40.7, "10 nm": 33.1, "20 nm": 28.7}}, "(10-11), with the current along [-12-10]": {"film": {"5 nm": 28.9, "10 nm": 22.5, "20 nm": 19.0}, "line": {"5 nm": 36.6, "10 nm": 26.0, "20 nm": 20.7}}, "(10-11), with the current at right angles to [-12-10]": {"film": {"5 nm": 35.5, "10 nm": 29.7, "20 nm": 26.6}, "line": {"5 nm": 43.9, "10 nm": 34.2, "20 nm": 29.0}}}, "mean_resistivity_of_a_10_nm_line": {"range_across_methods_as_percent_of_their_mean": 8.5, "over_copper's_in_the_same_functional": {"r²SCAN": 3.94, "PBEsol": 3.99, "RPBE": 4.01}}, "mean_resistivity_of_a_5_nm_line": {"range_across_methods_as_percent_of_their_mean": 7.4, "over_copper's_in_the_same_functional": {"r²SCAN": 3.19, "PBEsol": 3.26, "RPBE": 3.23}}, "run_times": ["r²SCAN relaxation of the crystal, with a search for lower electronic states, in the DFT code (8 atoms): 102 s on 32 vCPUs (Intel Xeon).", "PBEsol relaxation of the crystal, with a search for lower electronic states, in the DFT code (8 atoms): 48 s on 32 vCPUs (AMD EPYC).", "RPBE relaxation of the crystal, with a search for lower electronic states, in the DFT code (8 atoms): 49 s on 32 vCPUs (AMD EPYC).", "r²SCAN phonons and phonon-limited resistivity, in the DFT code (8 atoms): 891 s on 32 vCPUs (AMD EPYC).", "PBEsol phonons and phonon-limited resistivity, in the DFT code (8 atoms): 497 s on 32 vCPUs (AMD EPYC).", "RPBE phonons and phonon-limited resistivity, in the DFT code (8 atoms): 581 s on 32 vCPUs (AMD EPYC)."]}